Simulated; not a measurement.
{"formula": "LuNiC2", "space_group": "Amm2", "property": "relaxed structure and ground state", "method": {"name": "PBEsol", "program": "dft", "in_general": "The crystal is relaxed with density functional theory in a plane-wave PAW code, using PBEsol, a GGA functional, with spin. DFT starts from a learned potential's guess (PET-MAD or PET-OMat) where that lies near the starting structure, and from the starting structure too where the guess goes far. A few collinear magnetic orders are tried wherever a moment survives, and the relaxation keeps the starting symmetry unless such an order lowers it. All this is at 0 K, for perfectly ordered crystals, without zero-point energy, spin–orbit coupling, a Hubbard U or long-range dispersion forces."}, "structure": {"cell": {"a": 3.416, "b": 4.455, "c": 5.878}, "sites": [["Lu", "2a", 0, 0, 0], ["Ni", "2b", 0.5, 0, 0.3901], ["C", "4e", 0.5, 0.1546, 0.7006]], "relaxed_in": "PBEsol", "starting_structure": "a calculated one from the Materials Project", "before_relaxation": {"space_group": "Amm2", "cell": {"a": 3.448, "b": 4.457, "c": 5.914}, "sites": [["Lu", "2a", 0, 0, 0], ["Ni", "2b", 0.5, 0, 0.3907], ["C", "4e", 0.5, 0.1541, 0.7007]]}}, "values": {"volume_Å3_per_atom": 11.18, "density_g_per_cm3": 9.57, "formation_energy_eV_per_atom": -0.376, "band_gap_eV": 0.0, "magnetic_order": "none"}, "notes_on_the_results": {"notes": ["Relaxed LuNiC₂: space group Amm2, 4 atoms in the primitive cell, 11.18 Å³ per atom, 9.57 g/cm³", "Neighbours: Lu has 8 C (4 at 2.55 and 4 at 2.58 Å) and 6 Ni (2 at 2.86 and 4 at 2.88 Å). Ni has 4 C (2 at 1.90 and 2 at 1.95 Å) and 6 Lu (2 at 2.86 and 4 at 2.88 Å). C has 1 C at 1.38 Å, 2 Ni at 1.90 and 1.95 Å and 4 Lu (2 at 2.55 and 2 at 2.58 Å). The shortest Lu–Lu distance is 3.42 Å and Ni–Ni 3.42 Å.", "Formation energy: −0.376 eV per atom, from hcp Lu (space group P6_3/mmc), ferromagnetic fcc Ni (space group Fm-3m) and graphite (space group P6_3/mmc).", "Magnetism: no moments. No lower state came from starting with parallel spins.", "Band gap (PBEsol): none, so it is a metal. The density of states at the Fermi level, averaged over about 0.1 eV, is 0.26 per eV per atom."]}, "run_times": {"this_calculation": ["PBEsol single point, 4 runs (4 atoms): from 6 s (192 k-points, spin-polarised) to 11 s (640 k-points, spin-polarised, light settings) on 4 vCPUs (Intel Xeon), summing to 34 s.", "PBEsol relaxation (4 atoms, 900 k-points, 6 steps): 21 s on 4 vCPUs (Intel Xeon).", "PBEsol relaxation (4 atoms, 4,500 k-points, 4 steps): 15 s on 16 vCPUs (AMD EPYC).", "PBEsol single point with band energies (4 atoms, 972 k-points, bands at 726 k-points): 13 s on 4 vCPUs (AMD EPYC).", "Together these used 8.5 vCPU-minutes."]}}